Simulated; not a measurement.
{"formula": "Sm3HoO6", "space_group": "R-3", "property": "orbital make-up of the electronic states", "method": {"name": "r²SCAN, with Löwdin's projections of the states", "program": "our DFT code", "known_error": "In our tests on 61 crystals, our DFT code and VASP agreed within 0.05 eV on a centre and 1 point on a share nine times in ten, but another choice of orbitals often changes a share by 10 to 60% of itself, and typically moves a centre by 0.1 eV, or by 0.3 for an early metal's d and 0.7 for a metal's p."}, "notes": ["Our DFT code projects the states on free atoms' orbitals, made orthogonal by Löwdin's method, and our own script averages over energy, so counts and shares are approximate.", "A shell's centre is the mean energy of the middle 80% of its filled states, over all its element's atoms, and its marks are the means around their 10% and 90% points. Its count includes its share of the bonds, so a formally empty shell has one too.", "What a shell has below the lowest energy that is counted, as in the 2s bands of N, O and F, is left out, so its count can be short.", "Energies are from the valence-band top, and states are counted down to −12 eV. A shell may have gaps between its marks, so its centre is a mean and needn't be a level. Weight in a distant band can pull a mark far out, and the centre too.", "The shares of the highest filled and the lowest empty state are means over any states that are degenerate with them. Those within 0.3 eV can differ, since a flatter band nearby can outweigh that state.", "The d shells of Sm and Ho are wide enough to take in part of the neighbours' states, so their weight in the filled states can be too high.", "The remaining notes are on the crystal's structure and ground state.", "Sm and Ho are calculated as trivalent, with their 4f electrons held in the core, so those moments and levels are left out. Their PAW files are pslibrary's, regenerated with an added f projector that was set by agreement with VASP.", "Sm's empty 4f level may really lie below the conduction band, and narrow the gap.", "The gap in r²SCAN is usually too narrow, unless a real 4f level lies inside it."], "caution": "Some of these results are doubtful; see the notes after them.", "values": {"filled_shells": {"Sm 5d": {"electrons_per_atom": 1.2, "centre_eV": -1.82, "lower_mark_eV": -2.6, "upper_mark_eV": -0.8}, "Ho 5d": {"electrons_per_atom": 1.2, "centre_eV": -1.9, "lower_mark_eV": -2.6, "upper_mark_eV": -1.0}, "O 2p": {"electrons_per_atom": 4.9, "centre_eV": -1.29, "lower_mark_eV": -2.4, "upper_mark_eV": -0.3}}, "shares_within_0.3_eV_of_the_valence_band_top_percent": {"O 2p": 94, "Sm 5d": 2, "the rest": 3}, "shares_within_0.3_eV_of_the_conduction_band_bottom_percent": {"Ho 5d": 8, "Sm 5d": 6, "O 2p": 5, "the rest": 81}, "shares_of_the_highest_filled_state_percent": {"O 2p": 95, "Sm 5d": 2, "the rest": 3}, "shares_of_the_lowest_empty_state_percent": {"Ho 5d": 7, "Sm 5d": 5, "O 2p": 2, "the rest": 85}}, "structure": {"cell": {"a": 9.807, "c": 11.451}, "sites": [["Sm", "18f", 0.0389, 0.266, 0.2089], ["Ho", "3a", 0, 0, 0], ["Ho", "3b", 0, 0, 0.5], ["O", "18f", 0.0278, 0.186, 0.8742], ["O", "18f", 0.0273, 0.2148, 0.4044]], "relaxed_in": "r²SCAN", "starting_structure": "a calculated one from the Alexandria database"}, "ground_state": {"method": "r²SCAN", "program": "our DFT code", "energy_above_hull_meV_per_atom": 3, "magnetic_order_without_4f_moments": "none"}, "notes_on_the_results": {"notes": ["The rest of the states lies in shells that aren't named, such as most elements' outer s, or in no orbital, as between the atoms. At the conduction-band bottom it is so large that the named shells are a poor description. Most metals' empty p shells aren't projected on, so their neighbours' counts and shares take in part of that weight."]}, "run_times": {"this_property": ["Our DFT code, r²SCAN single point with density of states (20 atoms, 4×4×4 k-mesh, 8×8×8 k-mesh for the density of states): 29 s on 16 vCPUs (Intel Xeon)."]}}